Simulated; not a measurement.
{"formula": "Zr2RhAs", "space_group": "Amm2", "property": "orbital make-up of the electronic states", "method": {"name": "r²SCAN, with Löwdin's projections of the states", "program": "our DFT code", "known_error": "In our tests on 61 crystals, our DFT code and VASP agreed within 0.05 eV on a centre and 1 point on a share nine times in ten, but another choice of orbitals often changes a share by 10 to 60% of itself, and typically moves a centre by 0.1 eV, or by 0.3 for an early metal's d and 0.7 for a metal's p."}, "notes": ["Our DFT code projects the states on free atoms' orbitals, made orthogonal by Löwdin's method, and our own script averages over energy, so counts and shares are approximate.", "A shell's centre is the mean energy of the middle 80% of its filled states, over all its element's atoms, and its marks are the means around their 10% and 90% points. Its count includes its share of the bonds, so a formally empty shell has one too.", "Energies are from the Fermi level, and states are counted down to −12 eV, or −17 for Zr 4d, As 4s and As 4p. A shell may have gaps between its marks, so its centre is a mean and needn't be a level. Weight in a distant band can pull a mark far out, and the centre too.", "Densities of states are of both spins, and are converged to about 5%, except beside narrow peaks and in dips. Those at the Fermi level are averaged over about 0.1 eV, so beside a steep edge they take in its tail.", "The rest of the states lies in shells that aren't named, such as most elements' outer s, or in no orbital, as between the atoms. Most metals' empty p shells aren't projected on, so their neighbours' counts and shares take in part of that weight."], "values": {"filled_shells": {"Zr 4d": {"electrons_per_atom": 3.0, "centre_eV": -2.61, "lower_mark_eV": -5.9, "upper_mark_eV": -0.3}, "Rh 4d": {"electrons_per_atom": 8.3, "centre_eV": -3.07, "lower_mark_eV": -4.6, "upper_mark_eV": -1.4}, "As 4s": {"electrons_per_atom": 1.5, "centre_eV": -12.22, "lower_mark_eV": -12.7, "upper_mark_eV": -9.4}, "As 4p": {"electrons_per_atom": 3.8, "centre_eV": -4.34, "lower_mark_eV": -5.9, "upper_mark_eV": -1.6}}, "states_at_the_fermi_level_per_eV_per_atom": 0.77, "mean_states_per_eV_per_atom_in_ranges_from_the_fermi_level": {"−1.5 to 0 eV": 0.58, "−0.3 to 0 eV": 0.85, "0 to 0.3 eV": 0.71, "0 to 1.5 eV": 0.68}, "shares_at_the_fermi_level_percent": {"Zr 4d": 67, "Rh 4d": 20, "As 4p": 3, "As 4s": 1, "the rest": 9}, "states_at_the_fermi_level_per_eV_per_atom_of_its_element": {"Zr 4d": 1.04, "Rh 4d": 0.62, "As 4s": 0.016, "As 4p": 0.095}}, "structure": {"cell": {"a": 4.002, "b": 3.637, "c": 10.231}, "sites": [["Zr", "2a", 0, 0, 0], ["Zr", "2b", 0.5, 0, 0.289], ["Rh", "2a", 0, 0, 0.7305], ["As", "2b", 0.5, 0, 0.5624]], "relaxed_in": "r²SCAN", "starting_structure": "a calculated one from the Alexandria database"}, "ground_state": {"method": "r²SCAN", "program": "our DFT code", "energy_above_hull_meV_per_atom": 87, "magnetic_order": "none"}, "notes_on_the_results": {"notes": ["Within 1.5 eV of the Fermi level the density of states, per eV and atom and averaged over about 0.1 eV, is highest (0.89) at +0.45 eV. It stays above half of that from −0.53 to +1.38 eV. Within 1.5 eV of the Fermi level it is lowest (0.21) at −0.85 eV."]}, "run_times": {"this_property": ["Our DFT code, r²SCAN single point with density of states (4 atoms, 900 k-points, 5,776-point k-mesh for the density of states): 49 s on 16 vCPUs (Intel Xeon)."]}}